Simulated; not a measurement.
{"formula": "SrClF", "space_group": "P4/nmm", "property": "point defect", "of": {"defect": "Cr on Sr's site"}, "method": {"name": "r²SCAN supercell at one k-point, searched from several starting structures in PBEsol, corrected for its size, and set against HSE06's band edges", "program": "VASP 6.6.1, with our DFT code for the band edges and the permittivity, and pydefect 0.10.1 for the correction", "known_error": "Twenty-nine levels of Ti to Cu, nearly all in tetrahedral semiconductors, were 0.2 eV from measured ones on average, but both in gaps of over 3.5 eV were 0.8 too high; formation energies were 0.5 eV off for Schottky and Frenkel pairs, nearly all in halides, and a like calculation of neutral oxygen vacancies was 0.8 eV off."}, "notes": ["Only the nearest neighbours are listed, so longer bonds may be left out.", "The remaining notes are on the crystal's structure and ground state.", "The gap of a halide in r²SCAN is typically 25 to 35% too narrow, by our tests."], "caution": "Some of these results are doubtful; see the notes after them.", "values": {"stable_charges": null, "transition_levels": null, "formation_energy_with_fermi_level_at_valence_band_top_eV": null, "formation_energy_with_fermi_level_in_mid_gap_eV": null}, "structure": {"origin_choice": 2, "cell": {"a": 4.124, "c": 6.98}, "sites": [["Sr", "2c", 0.25, 0.25, 0.2002], ["Cl", "2c", 0.25, 0.25, 0.6453], ["F", "2a", 0.75, 0.25, 0]], "relaxed_in": "r²SCAN", "starting_structure": "a measured one from the Crystallography Open Database"}, "ground_state": {"method": "r²SCAN", "program": "our DFT code", "energy_above_hull_meV_per_atom": 0, "magnetic_order": "none"}, "notes_on_the_results": {"notes": ["Charges from +4 to −2 were calculated, in a supercell of 48 atoms whose images lie 10.8 Å apart. There, at one mean-value k-point, away from Γ, VASP relaxed 49 defect structures with PBEsol, and then, with r²SCAN, the best at each charge that the defect held. A relaxation stops, often at its first step in the second functional, once it is predicted to gain under 4 meV more in the first or 8 meV in the second, and that gain is counted. One that runs out of steps may have up to 50 meV left. The size correction (after Kumagai and Oba) uses a static permittivity of 8.1.", "The band edges are HSE06's, by our DFT code, 7.4 eV apart. Aligned by the mean electrostatic potential, HSE06's valence-band top lies 0.60 eV below r²SCAN's, and its conduction-band bottom 0.26 eV above r²SCAN's, whose gap is 6.51 eV with the supercell's settings. Unless it is said below, a deep level stays put while those edges move, so its depth changes by that edge's shift.", "The defect's levels aren't settled, since at a charge of +4 and 0 a run didn't finish or didn't settle.", "The study goes on without counting those runs of the defect, so none of the numbers below is settled. As the Fermi level rises through the gap, the defect's charge goes from +3 to +1, then 0, then −1. (+3/+1) lies 0.67 eV above the valence-band top and 6.70 eV below the conduction-band bottom. It takes more than one electron at once, but there the charge +2 lies 0.01 eV higher, so near that a negative U isn't shown. (+1/0) lies 2.77 eV above the valence-band top and 4.59 eV below the conduction-band bottom. (0/−1) lies 4.96 eV above the valence-band top and 2.41 eV below the conduction-band bottom.", "At a charge of +3, with three unpaired electrons and 96% of the atoms' spin on one Cr, it has 3 F at 1.88 to 1.92 Å and 3 Cl at 2.40 to 2.53 Å, where Sr had 4 F at 2.49 Å and 5 Cl at 3.11 Å (of which 2 Cl are now 3.67 Å away and 1 F is now 3.18 Å away), and lies 0.6 Å off the site, and one Cl atom has moved 2.4 Å off its site, and two Cl have formed a bond of 2.28 Å. At a charge of +1, with three unpaired electrons and 97% of the atoms' spin on one Cr, it has 3 F at 1.94 Å and 3 Cl at 2.43 to 2.52 Å, where Sr had 4 F at 2.49 Å and 5 Cl at 3.11 Å (of which 2 Cl are now 3.92 Å away and 1 F is now 3.48 Å away), and lies 0.8 Å off the site, and 2 F atoms have moved 0.8 Å towards the defect's site. At a charge of 0, with four unpaired electrons and 98% of the atoms' spin on one Cr, it has 3 F at 2.06 to 2.20 Å and 2 Cl at 2.50 Å, where Sr had 4 F at 2.49 Å and 5 Cl at 3.11 Å (of which 3 Cl are now 3.52 to 3.66 Å away and 1 F is now 3.03 Å away), and lies 0.6 Å off the site. At a charge of −1, with five unpaired electrons and 99% of the atoms' spin on one Cr, it has 4 F at 2.48 to 2.94 Å and 5 Cl at 2.71 to 3.28 Å, where Sr had 4 F at 2.49 Å and 5 Cl at 3.11 Å, and lies 0.4 Å off the site.", "Formation energy, not settled: 1.31 eV with the Fermi level in mid-gap (−2.80 eV at the valence-band top and −1.10 eV at the conduction-band bottom), under the conditions of growth that favour the defect most, with chemical potentials, counted from the elements at 0 K, of 0.00 eV for Cr and −4.58 eV for Sr, in equilibrium with elemental Cr, solid CrCl₂ from the Materials Project and solid CrF₃ from the Materials Project. Where the energy is below zero, the defect would form until it had moved the Fermi level.", "At a charge of +1 the defect can capture an electron from the conduction-band bottom, which frees 4.59 eV. Its luminescence isn't settled, since its levels aren't, so these numbers are only for information. The atoms then move, by 13.7 amu^½ Å in mass-weighted distance, and give 2.07 eV to phonons, so the emission peaks at 2.53 eV. Of that relaxation, 0.46 eV is the correction for the cell's size, mostly for the ions' polarisation beyond it. The motion and its forces are only those within the cell. By the forces that set off that motion, the phonons' mean energy is 39 meV, and so the Huang–Rhys factor is 53. That makes the band 0.67 eV wide at half its height in the cold, and 0.84 eV at 300 K. The two states' parabolas cross 0.77 eV up, which is the classical barrier to capture without light. Any error in HSE06's gap passes into these energies.", "At a charge of +4, +2, 0 and −2 at least one starting structure didn't settle, or rearranged the whole cell, and is left out. Where Cr has a partly filled d or f shell, its levels are less sure, since r²SCAN misplaces such a shell."]}, "run_times": {"this_property": ["Our DFT code, r²SCAN single point (6 atoms, 72 k-points): 8 s on 4 vCPUs (Intel Xeon).", "Our DFT code, HSE06 single point (6 atoms, 75 k-points): 8 s on 16 vCPUs (Intel Xeon).", "Our DFT code, r²SCAN single point with band energies (6 atoms, 245 k-points, bands at 4 k-points): 9 s on 4 vCPUs (Intel Xeon).", "Our DFT code, r²SCAN DFPT Γ-point phonons, permittivity and Born charges with their ground state (6 atoms, 72 k-points, further k-points of its own for the field's response): 15 s on 4 vCPUs (AMD EPYC).", "pydefect, finite-size charge corrections, 41 runs: 2 to 3 s each on 4 vCPUs, summing to 1.7 min.", "Its runs, timed or not, include those on the perfect crystal, and any on an element, but not those behind its hull of competing phases."]}}